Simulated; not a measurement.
{"formula": "Bi4FeAl7O18", "space_group": "P2", "property": "effective masses", "method": {"name": "r²SCAN+U without spin–orbit coupling or phonons, as the bare bands' conductivity masses, averaged over each edge's carriers at 300 K", "program": "The DFT code and BoltzTraP2 26.3.1"}, "notes": ["A carrier's mass is the harmonic mean over directions.", "The distance to the next band is the least at one k-point, among the states within 0.1 eV of the edge.", "Spin–orbit coupling on its heavy atoms can change the masses markedly.", "The moments are held in their order, which a real crystal may have lost at 300 K. Another order, even of nearly the same energy, can halve or double a heavy mass.", "Values are capped at 50 mₑ. A heavier mass is only rough, and the interpolation's noise can make it far too light.", "These masses can depend strongly on the U, and with the same U two codes differed by a quarter in one of our tests. Real carriers in such a crystal may hop as small polarons, which are left out.", "The remaining notes are on the crystal's structure and ground state.", "In our tests on oxides, the gap in r²SCAN with a U missed measured ones by 0.5 eV on average, and was about as often too wide as too narrow.", "r²SCAN+U can choose the wrong magnetic order, or give one to a crystal that really has none."], "caution": "Some of these results are doubtful; see the notes after them.", "values": {"electron_mass_mₑ": "over 50", "electron_masses_by_direction_mₑ": {"along c": 42, "along a": "over 50", "along b": "over 50"}, "electron_density_of_states_mass_mₑ": 26, "effective_density_of_conduction_states_at_300_K_per_cm3": 3.3e+21, "distance_to_the_next_conduction_band_of_its_spin_eV": 0.0, "hole_mass_mₑ": 39, "hole_masses_by_direction_mₑ": {"along b": 16, "at 18° from [101]": "over 50", "at 15° from [10−1]": "over 50"}, "hole_density_of_states_mass_mₑ": 15, "effective_density_of_valence_states_at_300_K_per_cm3": 1.5e+21, "distance_to_the_next_valence_band_of_its_spin_eV": 0.17}, "structure": {"cell": {"a": 7.773, "b": 5.755, "c": 8.173, "beta": 90.15}, "sites": [["Bi", "2e", 0.1747, -0.0027, 0.3319], ["Bi", "2e", 0.3289, 0, 0.8295], ["Fe", "1a", 0, 0.2645, 0], ["Al", "1a", 0, 0.7424, 0], ["Al", "1d", 0.5, 0.2627, 0.5], ["Al", "1d", 0.5, 0.7397, 0.5], ["Al", "2e", 0.15, 0.5048, 0.6583], ["Al", "2e", 0.3552, 0.5027, 0.1626], ["O", "1b", 0, 0.5168, 0.5], ["O", "1c", 0.5, 0.4993, 0], ["O", "2e", 0.1283, 0.7484, 0.7934], ["O", "2e", 0.13, 0.2503, 0.7821], ["O", "2e", 0.1416, 0.5141, 0.0906], ["O", "2e", 0.148, 0.99, 0.0678], ["O", "2e", 0.3584, 0.0004, 0.5658], ["O", "2e", 0.3625, 0.5017, 0.584], ["O", "2e", 0.374, 0.2531, 0.2932], ["O", "2e", 0.3784, 0.7501, 0.2939]], "relaxed_in": "r²SCAN+U (U = 2.5 eV on Fe)", "starting_structure": "a guess, made by putting other elements into another crystal's structure, and relaxing or resizing it with learned potentials"}, "ground_state": {"method": "r²SCAN+U", "program": "dft", "energy_above_hull_meV_per_atom": 7, "magnetic_order": "antiferromagnetic"}, "notes_on_the_results": {"notes": ["Electrons: 42.2 mₑ along c, 430 along a and 820 along b, with a harmonic mean of 110. Their density-of-states mass, with all bands and valleys, is 25.9 mₑ. Two bands of one spin meet at the edge, to within 5 meV.", "Holes: 16.2 mₑ along b, 78 at 18° from [101] and 430 at 15° from [10−1], with a harmonic mean of 38.9. Their density-of-states mass, with all bands and valleys, is 15.1 mₑ. At the edge's own wavevector, the next band of its spin lies 0.33 eV lower. Among the states within 0.1 eV of the edge, that vertical distance falls to about 0.17 eV.", "The magnetic cell is twice as large as the crystal's primitive cell. That folds the bands, so the next band can be the same one, brought from another wavevector."], "on_the_method": {"known_error": "We have no test on magnets or on bands as narrow as its electrons' and holes', whose masses depend strongly on the functional and the U, and whose real carriers often hop as small polarons."}}, "run_times": {"this_property": ["r²SCAN+U single point with band energies, 8 runs (60 atoms, 60 k-points, spin-polarised): from 75 s (bands at 2 k-points) to 6.1 min (bands at 160 k-points) on 16 vCPUs (AMD EPYC), summing to 32 min.", "BoltzTraP2, band interpolation and Boltzmann transport (60 atoms, 22 bands, 123 irreducible k-points): 6 s on 4 vCPUs (Intel Xeon).", "Together these used 8.5 vCPU-hours."]}}